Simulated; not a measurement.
{"fragment": "SiCl3F", "formula": "SiCl3F", "face": "CsCl-type RuSi(110)", "about": "Part of a network of reactions for the thermal atomic layer deposition of RuSi on itself. The slab was cut from the crystal at rev-vdW-DF2's lattice (a = 2.931 Å), and is 6.3 Å thick, with its lowest 50% of atoms held and Ru and Si outermost. In rev-vdW-DF2 it had the lowest surface energy of 8 endings of 5 low-index faces that aren't polar, each in its smallest cell, at chemical potentials midway between those of the film's equilibria with its two neighbouring solids. In rev-vdW-DF2's tests of this slab with Cl, CO and an adatom, a finer k-mesh than the energies' moved an energy of adsorption by up to 0.03 eV (1.5%), a wider cell (where the site was the same) by 0.02 eV (1.1%), and more held layers by 0.04 eV (2.2%), where the percentages are of those energies' mean size. The film is taken to be this form of the crystal, though it may grow in another, or be amorphous.", "method": "Plane-wave PAW DFT. rev-vdW-DF2 made the structures and vibrations, from starts that learned potentials proposed, and r²SCAN+rVV10, optB88-vdW and RPBE are single points on those structures. optB88-vdW is close kin to rev-vdW-DF2, so their agreement shows little, and RPBE has no dispersion, so it binds large fragments too weakly. A star marks what is adsorbed. Each fragment is alone in its cell on a clean face, where a film that grows is crowded and rough. Energies are electronic, with no zero-point energy unless they say so. The slab is Ru32Si32, with its lowest 32 atoms held, in a cell of 0.97 nm² by 25 Å, with a dipole correction. Its k-mesh is 2×2 shifted for structures and 3×3 for energies, which are extrapolated from a Gaussian smearing of 0.2 eV. Each energy had a search for lower electronic states. rev-vdW-DF2's also tested for a magnet, and the other methods have spin only where it found one. Free molecules and solids were relaxed in rev-vdW-DF2 too, in cells and meshes of their own, and each method has one cutoff for them and the slab. Atoms count as bonded within 1.22 times the sum of their covalent radii plus 0.1 Å, and hollows of different stacking aren't told apart. Wavenumbers are with the slab held still, so by the reduced mass the stretch of a bond to one of its atoms is too low, by up to about half where that atom is much the lighter.", "search": "The learned potential PET-MAD relaxed 112 starts, which were made by bringing the free molecule down onto the face, so a form that lies behind a barrier isn't among them. It then tried 96 changes to the lowest. Another learned potential relaxed 144 more starts. DFT relaxed 5 of the proposed structures.", "known_errors": ["Against 9 binding energies of H, O and small molecules on Ru, Rh and Ir, derived from measurements, the mean absolute error was 0.33 eV (29% of the mean size) in rev-vdW-DF2, 0.49 (43%) in r²SCAN+rVV10, 0.33 (29%) in optB88-vdW and 0.29 (25%) in RPBE. In rev-vdW-DF2, all of them were too strong. RPBE's error is mostly that of NH₃ and two alkanes, which it binds too weakly or not at all. In rev-vdW-DF2, 7 differences between them of over 0.2 eV (0.61 on average) were 25% off, and 100% had the right sign. So rev-vdW-DF2 missed our pass mark (0.2 eV and 25%, with differences under 50% off and 85% right in sign). Trends between faces are barely tested. No measured case had a halogen, a precursor or a large ligand, or was on Mo or a compound.", "A random 75 early fragments were searched again, about three times as hard and from another seed. In rev-vdW-DF2 that found a state over 0.1 eV lower (3% of a mean formation energy) in 6 of them, by at most 0.8 eV. The larger ones among them had had about 50 to 65 starts on PET-MAD, where later ones have 112."], "adsorption_energy_eV": {"reaction": "SiCl3F(g) → SiCl3F*", "rev-vdW-DF2": -0.4, "r²SCAN+rVV10": -0.49, "optB88-vdW": -0.49, "RPBE": 0.32, "range": "0.81 eV, 191% of their mean size (0.09 eV without RPBE)", "signs": "differ, but only by RPBE's"}, "formation_energy_eV": {"reaction": "HF(g) + SiH4(g) + 3 HCl(g) → SiCl3F* + 4 H2(g)", "rev-vdW-DF2": -4.03, "r²SCAN+rVV10": -4.35, "optB88-vdW": -4.26, "RPBE": -2.9, "range": "1.45 eV, 37% of their mean size (0.32 eV without RPBE)", "signs": "agree"}, "desorption": {"about": "Whole, by detailed balance with an ideal gas, assuming that every collision sticks with no barrier, on 15 sites a nm². It may react sooner. The adsorbate's atoms vibrate harmonically on a rigid slab, with imaginary modes and those under 50 cm⁻¹ raised to that, which understates the entropy of what is loosely bound.", "°C": [200, 300, 400], "rev-vdW-DF2_zero_point_change_on_adsorbing_eV": 0.02, "free_energy_of_adsorption_at_10_Pa_eV": {"rev-vdW-DF2": [0.81, 1.05, 1.28], "r²SCAN+rVV10": [0.72, 0.96, 1.19], "optB88-vdW": [0.71, 0.95, 1.18]}, "log10_rate_constant_per_s": {"rev-vdW-DF2": [12.5, 13.0, 13.3], "r²SCAN+rVV10": [11.5, 12.2, 12.6], "optB88-vdW": [11.4, 12.1, 12.6], "range": [1.1, 0.9, 0.7]}, "unbound_at_this_structure_or_too_weakly_bound_for_a_rate_in": ["RPBE"]}, "in_rev-vdW-DF2": {"bonded": "no bond to the slab", "bonds_to_the_slab_Å": "none, and the nearest contact is 3.35 Å", "own_bonds_Å": {"F1–Si2": 1.59, "Si2–Cl3": 2.04, "Si2–Cl4": 2.04, "Si2–Cl5": 2.02}, "bader_charge_e": -0.04, "bader_charges_e": {"F1": -0.84, "Si2": 2.99, "Cl3": -0.73, "Cl4": -0.73, "Cl5": -0.73}, "work_function_eV": {"clean": 5.14, "with_it": 5.0}, "largest_move_of_a_slab_atom_Å": 0.03, "wavenumbers_cm-1": "14 18 22 31 35 37 153 153 216 259 259 431 582 598 901", "poses_and_their_eV_above_it_on_the_structures_mesh": [["no bond to the slab", 0.0], ["no bond to the slab", 0.04], ["no bond to the slab", 0.06]], "structure_Å": "F1 0.00 0.00 5.58; Si2 -0.23 0.16 4.01; Cl3 -0.51 -1.69 3.22; Cl4 1.43 1.03 3.21; Cl5 -1.86 1.32 3.71"}, "run_times": ["a search for a fragment's poses with the learned potential PET-MAD (69 atoms): 298 s on 16 vCPUs (Intel Xeon).", "relaxations with a learned potential, and not DFT (69 atoms): 15 s on one shared H100.", "rev-vdW-DF2 relaxation of a slab, 6 runs (64 to 69 atoms): 22 to 441 s each on 16 vCPUs (AMD EPYC, Intel Xeon).", "rev-vdW-DF2 single point on a slab, with a search for lower electronic states, 3 runs (64 to 69 atoms): 13 to 947 s each on 16 vCPUs (AMD EPYC, Intel Xeon).", "r²SCAN+rVV10 single point on a slab, with a search for lower electronic states, 2 runs (64 to 69 atoms): 79 to 172 s each on 16 vCPUs (AMD EPYC, Intel Xeon).", "optB88-vdW single point on a slab, with a search for lower electronic states, 2 runs (64 to 69 atoms): 22 to 30 s each on 16 vCPUs (AMD EPYC).", "RPBE single point on a slab, with a search for lower electronic states, 2 runs (64 to 69 atoms): 19 to 25 s each on 16 vCPUs (AMD EPYC).", "rev-vdW-DF2 force constants of an adsorbate by finite differences in the DFT code (69 atoms): 246 s on 16 vCPUs (AMD EPYC)."]}